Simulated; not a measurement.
{"formula": "GaAl7N8", "space_group": "Cm", "property": "point defect", "of": {"defect": "Si on Al's site", "site": ["Al", "4b", 0.2511, 0.2502, 0.5007]}, "method": {"name": "r²SCAN supercell at one k-point, searched from several starting structures in PBEsol, corrected for its size, and set against HSE06's band edges, with the energies of the states that are stable or nearly so from a larger supercell of 128 atoms", "program": "VASP 6.6.1, with our DFT code for the band edges and the permittivity, and pydefect 0.10.1 for the correction", "known_error": "Twenty donors' levels were 0.15 eV from measured ones on average, but the seven deeper than 0.1 eV were 0.4 off and the worst 1.4; formation energies were 0.5 eV off for Schottky and Frenkel pairs, nearly all in halides, and a like calculation of neutral oxygen vacancies was 0.8 eV off; those tests had no larger supercell."}, "notes": ["Only the nearest neighbours are listed, so longer bonds may be left out. An element's sites are numbered in the order in which the structure lists them. HSE06 often makes so wide a gap too narrow, by a few tenths of an eV or, in the widest, by over 2 eV, so levels may lie further from one edge or both than is given, and one just inside the true gap may be missed. The edges' error also passes into the formation energies of charged states, and of those with a shallow or localised carrier.", "The remaining notes are on the crystal's structure and ground state.", "The gap in r²SCAN is typically 20 to 30% too narrow, by our tests."], "caution": "Some of these results are doubtful; see the notes after them.", "structure": {"cell": {"a": 10.018, "b": 6.231, "c": 7.364, "beta": 132.88}, "sites": [["Ga", "2a", 0, 0, 0], ["Al", "2a", 0.0854, 0, 0.6667], ["Al", "2a", 0.5012, 0, 0.0005], ["Al", "2a", 0.5827, 0, 0.666], ["Al", "4b", 0.2511, 0.2502, 0.5007], ["Al", "4b", 0.3348, 0.2494, 0.1681], ["N", "2a", 0.3109, 0, 0.0007], ["N", "2a", 0.3929, 0, 0.6667], ["N", "2a", 0.8053, 0, 1], ["N", "2a", 0.8928, 0, 0.6602], ["N", "4b", 0.0613, 0.2506, 0.5007], ["N", "4b", 0.1471, 0.2547, 0.1709]], "relaxed_in": "r²SCAN", "starting_structure": "an ordered model of a disordered alloy, made by putting other elements into a structure from the Materials Project or the Crystallography Open Database and relaxing it with the learned potential PET-OMat"}, "values": {"host_band_gap_eV": 5.23, "stable_charges": [1, 0], "further_charges_may_be_stable": true, "transition_levels": [{"charges": "+1/0", "above_valence_band_eV": null, "below_conduction_band_eV": null}], "formation_energy_with_fermi_level_at_valence_band_top_eV": {"+1": -2.72, "0": null, "-1": 8.24}, "formation_energy_with_fermi_level_in_mid_gap_eV": -0.1, "growth_for_these_energies": {"favours_the_defect": "most", "chemical_potentials_from_elements_at_0_K_eV": {"Si": -1.25, "Al": -1.96}, "in_equilibrium_with": ["elemental Ga", "solid AlN from the Materials Project", "solid Si₃N₄ from the Materials Project"]}, "unpaired_electrons": {"+1": 0, "0": 1}}, "ground_state": {"method": "r²SCAN", "program": "our DFT code", "energy_above_hull_meV_per_atom": 3, "magnetic_order": "none"}, "notes_on_the_results": {"notes": ["Charges from +1 to −1 were calculated, in a supercell of 64 atoms whose images lie 9.6 Å apart. There, at one mean-value k-point, away from Γ, VASP relaxed 37 defect structures with PBEsol, and then, with r²SCAN, the best at each charge that the defect held. A relaxation stops, often at its first step in the second functional, once it is predicted to gain under 4 meV more in the first or 8 meV in the second, and that gain is counted. One that runs out of steps may have up to 50 meV left. The size correction (after Kumagai and Oba) uses a static permittivity of 7.9 to 9.2 by axis. Each of three sites of Al had its own search through the charges. The numbers here are for the site Al4, on which the defect costs least in r²SCAN, to within 0.05 eV, at a charge of 0. Of the five sites that Al has, only three were calculated.", "Aligned by the mean electrostatic potential, HSE06's valence-band top lies 0.65 eV below r²SCAN's, and its conduction-band bottom 0.09 eV above r²SCAN's, whose gap is 4.49 eV with the supercell's settings. Unless it is said below, a deep level stays put while those edges move, so its depth changes by that edge's shift.", "With r²SCAN, VASP also relaxed the states that are stable or nearly so in a larger supercell, of 128 atoms whose images lie 11.8 Å apart, and corrected them likewise. That changed their energies by +0.01 eV at +1 and +0.01 eV at 0 with the electron trapped. The results include those changes, while the structures and any other state's energy are the first cell's. Counting from the valence-band top, the first cell alone gave (+1/0) at 5.13 eV. Not all of that is settled.", "It isn't known whether the defect can turn negative.", "At a charge of +1, it has 4 N at 1.78 Å, where Al had 4 N at 1.89 Å. At a charge of 0 the defect has the localised electron. 30% of its orbital is on one Ga, with 45% in all on four N nearby. The Ga's 4 bonds to N, of 1.93 to 1.99 Å, lengthen by between 0.06 and 0.12 Å. The Ga moves 0.22 Å relative to those neighbours.", "These energies put the crystal 3 meV per atom above its competing phases of other formulas, which is within the functional's error, so it is taken as level with them, which narrows the chemical potentials' range or fixes them.", "The levels on the other sites are only for information, and are from r²SCAN's energies in the first supercell, counted from HSE06's valence-band top. On Al5 it costs 0.04 eV more in mid-gap, and has (+1/0) at 5.16 eV. On Al1 it costs 0.07 eV more in mid-gap, and has (+1/0) at 5.12 eV.", "These further numbers aren't settled. The distortion that traps the electron costs 1.51 eV, so that its light would peak at 3.62 eV.", "At a charge of 0 the electron is loosely trapped. In our tests such ones came out up to 1.1 eV deeper than in HSE06, so that charge's energy and levels aren't settled.", "These numbers aren't settled, and are only for information. With the Fermi level at the valence-band top, the formation energy came out at 2.42 eV at a charge of 0. A localised carrier's energy is from an orbital of the distorted cell without it, and moves with its band edge from r²SCAN to HSE06. Counted from the valence-band top, the runs put the level (+1/0) at 5.13 eV.", "N₂ is taken as no richer than at 1000 K and 1 bar, and all else is at 0 K. With the Fermi level less than 2.72 eV above the valence-band top its energy is below zero, so it would form until it had pushed the Fermi level back."]}, "run_times": {"this_property": ["Our DFT code, r²SCAN single point (16 atoms, 63 k-points): 11 s on 4 vCPUs (Intel Xeon Platinum 8259CL).", "Our DFT code, HSE06 single point (16 atoms, 32 k-points): 27 s on 16 vCPUs (Intel Xeon).", "Our DFT code, r²SCAN single point with band energies (16 atoms, 108 k-points, bands at 4 k-points): 22 s on 4 vCPUs (Intel Xeon Platinum 8259CL).", "Our DFT code, r²SCAN DFPT Γ-point phonons, permittivity and Born charges with their ground state (16 atoms, 63 k-points, 63-point k-mesh for the density and further k-points of its own for the field's response): 81 s on 4 vCPUs (Intel Xeon 6975P-C).", "pydefect, finite-size charge corrections, 50 runs: 1 to 4 s each on 4 vCPUs (AMD EPYC), summing to 1.8 min.", "Its runs, timed or not, include those on the perfect crystal, and any on an element, but not those behind its hull of competing phases."]}}